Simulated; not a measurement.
{"formula": "Tl3Ba2PaS6", "space_group": "C2/m", "property": "effective masses", "method": {"name": "r²SCAN+rVV10 without spin–orbit coupling or phonons, as the bare bands' conductivity masses, averaged over each edge's carriers at 300 K", "program": "The DFT code and BoltzTraP2 26.3.1"}, "notes": ["A carrier's mass is the harmonic mean over directions.", "The distance to the next band is the least at one k-point, among the states within 0.1 eV of the edge.", "A density-of-states mass gives the effective density of states at 300 K, and can lie under the conductivity mass where a band isn't parabolic.", "Values are capped at 50 mₑ. A heavier mass is only rough, and the interpolation's noise can make it far too light.", "In reality an actinide's 5f bands are much changed by spin–orbit coupling and by correlation, which are left out, so the figures for any edge that is made of them are only a rough guide.", "Coordinates of k are in the reciprocal axes of the conventional cell.", "The remaining notes are on the crystal's structure and ground state.", "Few compounds of Pa have been made, so a missing competing phase is likelier than usual.", "The gap in r²SCAN+rVV10 is typically 20 to 30% too narrow, by our tests.", "With spin–orbit coupling a gap in r²SCAN+rVV10 is usually too narrow, so it needn't be nearer the real one than the gap without."], "caution": "Some of these results are doubtful; see the notes after them.", "structure": {"cell": {"a": 7.651, "b": 13.155, "c": 7.567, "beta": 109.02}, "sites": [["Tl", "2a", 0, 0, 0], ["Tl", "4g", 0, 0.3357, 0], ["Ba", "4h", 0, 0.1664, 0.5], ["Pa", "2d", 0, 0.5, 0.5], ["S", "4i", 0.2868, 0, 0.7236], ["S", "8j", 0.2132, 0.3576, 0.7091]], "relaxed_in": "r²SCAN+rVV10", "starting_structure": "a calculated one from the Alexandria database"}, "values": {"electron_mass_mₑ": 18, "electron_masses_by_direction_mₑ": {"at 5° from a": 13, "along b": 15, "at 5° from the normal to the ab plane": "over 50"}, "electron_density_of_states_mass_mₑ": 16, "effective_density_of_conduction_states_at_300_K_per_cm3": 1.6e+21, "conduction_bottom_at": "zone-boundary point k = (0.5, 0.5, −0.5)", "distance_to_the_next_conduction_band_eV": 0.03, "hole_mass_mₑ": 0.73, "hole_masses_by_direction_mₑ": {"normal to the ab plane": 0.48, "along a": 0.95, "along b": 1.1}, "hole_density_of_states_mass_mₑ": 1.0, "effective_density_of_valence_states_at_300_K_per_cm3": 2.5e+19, "valence_top_at": "zone-boundary point k = (0, 0, 0.5)", "distance_to_the_next_valence_band_eV": 0.11}, "ground_state": {"method": "r²SCAN+rVV10", "program": "dft", "energy_above_hull_meV_per_atom": 0, "magnetic_order": "none"}, "notes_on_the_results": {"notes": ["Electrons, whose edge lies at the zone-boundary point k = (0.5, 0.5, −0.5): 12.7 mₑ at 5° from a, 14.6 along b and 61 at 5° from the normal to the ab plane, with a harmonic mean of 18.3. Their density-of-states mass, with all bands and valleys, is 15.7 mₑ. At the edge's own wavevector, the next band lies 0.28 eV higher. Among the states within 0.1 eV of the edge, that vertical distance falls to about 0.03 eV."], "on_the_method": {"known_error": "We have no test on bands as narrow as its electrons', whose masses depend strongly on the functional, and whose real carriers often hop as small polarons."}}, "run_times": {"this_property": ["r²SCAN+rVV10 single point with band energies, 5 runs (12 atoms, 3×3×3 k-mesh): from 5 s (bands at 52 k-points) to 37 s (bands at 320 k-points) on 16 vCPUs, summing to 99 s.", "r²SCAN+rVV10 single point with band energies (12 atoms, 3×3×3 k-mesh, bands at 10 k-points): 12 s on 4 vCPUs (Intel Xeon).", "BoltzTraP2, band interpolation and Boltzmann transport (12 atoms, 8 bands, 564 irreducible k-points): 32 s on 4 vCPUs (AMD EPYC).", "Together these used 29 vCPU-minutes."]}}